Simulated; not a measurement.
{"formula": "Ba2CuTeO6", "space_group": "C2/m", "property": "the optical frequencies, with the atoms that move in each", "method": {"name": "lattice dynamics at Γ, starting from the crystal as relaxed in BEEF-vdW", "program": "VASP 6.6.1", "run_in": "BEEF-vdW", "as_run": ["VASP calculated the vibrations at Γ from displacements in BEEF-vdW, for the relaxed crystal, in its magnetic order and averaged over that order's domains."], "in_general": "The harmonic frequencies at the zone centre of the primitive cell are calculated in the ground state's own method and magnetic order, for a metal or an insulator. They leave out the longitudinal shift, anharmonicity and the rest of the zone, so they can't show that a crystal is stable. Against 15 or more crystals' measurements, r²SCAN's and HSE06's highest frequency was typically 2 or 3% off, more if soft. Our DFT code gives the force constants, or VASP the forces on displaced atoms, from which our own scripts take them. The scripts impose the crystal's symmetry and the acoustic sum rule, and find the modes."}, "notes": ["VASP calculated the vibrations at Γ from displacements in BEEF-vdW, for the relaxed crystal, in its magnetic order and averaged over that order's domains."], "values": {"lowest_optical_vibration_at_Γ_in_cm⁻¹": 42, "highest_vibration_at_Γ_without_the_longitudinal_shift_in_cm⁻¹": 630}, "structure": {"cell": {"a": 10.78, "b": 5.747, "c": 10.277, "beta": 105.66}, "sites": [["Ba", "4i", 0.1352, 0, 0.3934], ["Ba", "4i", 0.2803, 0, 0.8533], ["Cu", "4i", 0.4172, 0, 0.2132], ["Te", "2a", 0, 0, 0], ["Te", "2d", 0, 0.5, 0.5], ["O", "4i", 0.1539, 0, 0.149], ["O", "4i", 0.3604, 0, 0.5891], ["O", "8j", 0.0861, 0.2448, 0.9172], ["O", "8j", 0.09, 0.2692, 0.6332]], "relaxed_in": "BEEF-vdW", "starting_structure": "a calculated one from the Open Quantum Materials Database"}, "notes_on_the_results": {"notes": ["Optical vibrations at Γ in cm⁻¹, each with the element that has the largest share of its kinetic energy: 42 (57% Ba), 58 (52% Ba), 74 (80% Ba), 80 (87% Ba), 81 (72% Ba), 86 (77% Ba), 98 (94% Ba), 101 (67% Ba), 109 (93% Ba), 112 (98% Ba), 114 (55% Ba), 118 (45% Cu), 122 (76% O), 128 (70% Cu), 128 (43% Ba), 135 (66% O), 137 (40% Cu), 138 (43% Ba), 149 (100% O), 164 (68% O), 168 (96% O), 181 (49% Cu), 183 (72% Te), 212 (82% O), 229 (96% O), 236 (51% Cu), 238 (96% O), 242 (51% Cu), 247 (66% Cu), 280 (85% O), 287 (81% O), 298 (81% O), 316 (89% O), 319 (70% O), 332 (72% O), 347 (100% O), 352 (99% O), 352 (64% O), 363 (72% O), 364 (77% O), 368 (100% O), 375 (100% O), 396 (99% O), 416 (83% O), 441 (96% O), 501 (98% O), 517 (94% O), 523 (100% O), 531 (100% O), 546 (100% O), 548 (86% O), 549 (88% O), 571 (95% O), 600 (89% O), 620 (100% O), 626 (85% O), 630 (99% O). In a polar crystal these are the transverse frequencies.", "Each element's frequency in cm⁻¹, if one of its atoms moved in every primitive cell, all in step, with the other atoms held, as a root mean square over sites and directions: Ba 101, Cu 201, Te 279 and O 397. The root mean square of all the frequencies at Γ, with the three acoustic ones as zero, is 329 cm⁻¹."]}, "run_times": {"this_calculation": ["VASP, BEEF-vdW forces in one displaced cell for Γ phonons, 66 runs (40 atoms, 40 k-points, spin-polarised): 23 min to 2.6 h each on 16 vCPUs, summing to 55 h."]}}